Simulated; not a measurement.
{"formula": "BaCrO4", "space_group": "Pnma", "property": "relaxed structure and ground state", "method": {"name": "PBE", "program": "VASP 6.6.1", "in_general": "The crystal is relaxed with density functional theory in VASP, a plane-wave PAW code, using PBE, a GGA functional, with spin. DFT starts from a learned potential's guess (PET-MAD or PET-OMat) where that lies near the starting structure, and from the starting structure too where the guess goes far. A few collinear magnetic orders are tried wherever a moment survives, and the relaxation keeps the starting symmetry unless such an order lowers it. All this is at 0 K, for perfectly ordered crystals, without zero-point energy, spin–orbit coupling, a Hubbard U or long-range dispersion forces. VASP gives the energies, forces and stresses, and our own optimiser moves the atoms and the cell, with the stress corrected for the finite cutoff."}, "values": {"volume_Å3_per_atom": 16.02, "density_g_per_cm3": 4.38, "formation_energy_eV_per_atom": -2.447, "band_gap_eV": 2.88, "least_direct_gap_eV": 2.91, "magnetic_order": "none"}, "structure": {"cell": {"a": 9.132, "b": 5.677, "c": 7.415}, "sites": [["Ba", "4c", 0.1829, 0.25, 0.1556], ["Cr", "4c", 0.0577, 0.25, 0.6908], ["O", "4c", 0.1828, 0.25, 0.5311], ["O", "4c", 0.3909, 0.25, 0.8914], ["O", "8d", 0.0801, 0.0122, 0.8188]], "relaxed_in": "PBE", "starting_structure": "a calculated one from the Materials Project", "before_relaxation": {"space_group": "Pnma", "cell": {"a": 9.153, "b": 5.537, "c": 7.364}, "sites": [["Ba", "4c", 0.1839, 0.25, 0.1549], ["Cr", "4c", 0.0573, 0.25, 0.6943], ["O", "4c", 0.1804, 0.25, 0.5324], ["O", "4c", 0.3895, 0.25, 0.8832], ["O", "8d", 0.0817, 0.0083, 0.8226]]}}, "notes_on_the_results": {"notes": ["Relaxed BaCrO₄: space group Pnma, 24 atoms in the primitive cell, 16.02 Å³ per atom, 4.38 g/cm³", "Neighbours: Ba has 12 O at 2.73 to 3.40 Å. Cr has 4 O (1 at 1.64, 1 at 1.65 and 2 at 1.66 Å) [CrO₄ tetrahedron]. O1 has 1 Cr at 1.65 Å and 3 Ba (1 at 2.78 and 2 at 3.23 Å). O2 has 1 Cr at 1.64 Å and 3 Ba (1 at 2.73 and 2 at 3.40 Å). O3 has 1 Cr at 1.66 Å and 3 Ba (1 at 2.83, 1 at 2.89 and 1 at 2.99 Å). The shortest Ba–Cr distance is 3.63 Å.", "Formation energy: −2.447 eV per atom, from bcc Ba (space group Im-3m), antiferromagnetic bcc Cr (space group Im-3m) and O₂ molecules.", "Magnetism: no moments survive from a start with parallel spins.", "Band gap (PBE): 2.88 eV, indirect, from the zone-boundary point k = (0.5, 0, 0.5) to Γ. The least direct gap is 2.91 eV, at Γ. Here k is in the reciprocal axes of the conventional cell."]}, "run_times": {"this_calculation": ["VASP, PBE single point, 2 runs (24 atoms): 1.8 min (48 k-points) and 3.1 min (18 k-points, spin-polarised, light settings) on 32 vCPUs (AMD EPYC).", "The learned potential PET-OMat, finite-difference Hessian to precondition DFT's relaxation (24 atoms): 11 s on 4 vCPUs (AMD EPYC).", "VASP, PBE relaxation (24 atoms, 18 k-points, 3 steps): 5.0 min on 32 vCPUs (AMD EPYC).", "VASP, PBE single point with band energies (24 atoms, 24 k-points, bands at 74 k-points): 5.8 min on 32 vCPUs (AMD EPYC).", "Together these used 8.4 vCPU-hours."]}}